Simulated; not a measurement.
{"formula": "BaCu2SiSeS3", "space_group": "P1", "property": "relaxed structure and formation energy", "method": {"name": "r²SCAN", "program": "dft", "known_error": "On compounds other than oxides and halides in our tests, it missed measured formation enthalpies by 0.06 eV per atom and volumes by 1.6% on average. Its competing phases and elements may have used any of our builds. Put on one zero, their energies agreed within 0.13 meV per atom in nine of ten, but about one magnetic run in fifty ended in another state."}, "notes": ["A learned potential took the relaxation's first steps, and DFT finished it. No distortion of lower symmetry was looked for, except any that an order of spins or orbitals brings, so the crystal may be unstable against one.", "The hull is built from a list of measured and predicted phases of these elements, in the same method. Most of those were relaxed by a learned potential and then loosely by DFT, which in a few left the potential's cell as it was.", "In our tests the cohesive energies of 22 transition metals missed by 0.4 eV per atom on average, and a compound carries its elements' errors in proportion.", "A label such as Cu1 counts that element's sites, in the structure's order.", "Our list of phases has no other structure of this formula, so none was compared.", "r²SCAN puts Cu's and Ag's filled d levels too high, so such a compound's gap is typically 0.6 to 1.1 eV too narrow, and can close."], "caution": "Some of these results are doubtful; see the notes after them.", "structure": {"cell": {"a": 6.054, "b": 6.127, "c": 6.465, "alpha": 62.36, "beta": 80.13, "gamma": 60.09}, "sites": [["Ba", "1a", 0, 0, 0], ["Cu", "1a", 0.2113, 0.6539, 0.5994], ["Cu", "1a", 0.763, 0.4903, 0.3891], ["Si", "1a", 0.4966, 0.017, 0.4874], ["Se", "1a", 0.5123, 0.6314, 0.8092], ["S", "1a", 0.1663, 0.3917, 0.4798], ["S", "1a", 0.4911, 0.9528, 0.1918], ["S", "1a", 0.8251, 0.0584, 0.5011]], "relaxed_in": "r²SCAN", "before_relaxation": {"source": "a calculated one from the Open Quantum Materials Database", "space_group": "P1", "cell": {"a": 6.239, "b": 6.244, "c": 6.295, "alpha": 61.19, "beta": 81.41, "gamma": 60.94}, "sites": [["Ba", "1a", 0, 0, 0], ["Cu", "1a", 0.3306, 0.5039, 0.6513], ["Cu", "1a", 0.6713, 0.515, 0.3386], ["Si", "1a", 0.4941, 0.0253, 0.483], ["Se", "1a", 0.5184, 0.6324, 0.8267], ["S", "1a", 0.1644, 0.3791, 0.478], ["S", "1a", 0.486, 0.9753, 0.1696], ["S", "1a", 0.8164, 0.0609, 0.4982]]}}, "values": {"formation_energy_eV_per_atom": -1.029, "energy_above_hull_meV_per_atom": 36, "cohesive_energy_eV_per_atom": 4.26, "band_gap_eV": 1.85, "gap_is_direct": false, "least_direct_gap_eV": 1.9, "density_g_per_cm3": 4.23, "volume_Å3_per_atom": 22.95, "magnetic_order": "none", "dimensions_of_bonding": 3, "is_polar": true, "nearest_neighbours_Å": {"Si–S": 2.13, "Cu–S": 2.22, "Si–Se": 2.28, "Ba–S": 3.22}, "neighbours": {"Ba": "6 S at 3.22 to 3.44 Å and 2 Se at 3.24 and 3.26 Å", "Cu1": "2 S at 2.22 and 2.30 Å and 1 Se at 2.37 Å [distorted CuS₂Se trigonal plane]", "Cu2": "3 S (1 at 2.23, 1 at 2.25 and 1 at 2.32 Å), 1 Si at 3.13 Å and 1 Se at 3.14 Å [CuS₃Se, with angles of 80 to 145°]", "Si": "3 S (1 at 2.13 and 2 at 2.15 Å) and 1 Se at 2.28 Å [SiS₃Se tetrahedron, angles 106 to 113°]", "Se": "1 Si at 2.28 Å, 2 Cu at 2.37 and 3.14 Å and 2 Ba at 3.24 and 3.26 Å", "S1 and S3": "1 Si at 2.15 Å, 2 Cu at 2.22 to 2.32 Å and 2 Ba at 3.34 to 3.44 Å", "S2": "1 Si at 2.13 Å, 1 Cu at 2.25 Å (Si–S–Cu 91°) and 2 Ba at 3.22 and 3.25 Å"}, "shortest_distances_of_other_pairs_Å": {"Cu–Cu": 3.22, "Ba–Cu": 3.54, "Ba–Si": 3.99}, "lowest_mixture_of_other_formulas": [{"formula": "Cu3SiS4", "space_group": "I-42m", "share_of_atoms": 0.5, "formation_energy_eV_per_atom": -0.536, "structure_is_from": "Alexandria"}, {"formula": "Ba2SiSe2S2", "space_group": "P2_1/m", "share_of_atoms": 0.438, "formation_energy_eV_per_atom": -1.82, "structure_is_from": "OQMD"}, {"formula": "Cu", "share_of_atoms": 0.062}], "energy_above_that_mixture_meV_per_atom": 36}, "notes_on_the_results": {"notes": ["The crystal's relaxation moved far from the starting structure.", "Through its 2 Se and 6 S, Ba shares a face with 1 Cu, edges with 3 Cu and 2 Si, and corners with 8 Ba, 5 Cu and 4 Si. Through its 1 Se and 2 S, Cu1 shares edges with 2 Ba, and corners with 2 Ba, 3 Cu (Cu–Se/S–Cu 70 to 127°) and 3 Si. Through its 1 Se and 3 S, Cu2 shares a face with 1 Ba, edges with 1 Ba and 1 Si, and corners with 3 Ba, 3 Cu (Cu–Se/S–Cu 70 to 127°) and 2 Si. Through its 1 Se and 3 S, Si shares edges with 2 Ba and 1 Cu, and corners with 4 Ba and 5 Cu.", "The formation energy is relative to bcc Ba, fcc Cu, diamond Si, trigonal Se and orthorhombic S₈.", "No moments survive from a start with parallel spins.", "The band gap is indirect, from the zone-boundary point k = (0.5, 0, −0.5) to Γ. The least direct gap lies at the zone-boundary point k = (0.5, 0, −0.5). Here k is in the reciprocal axes of the conventional cell."]}, "run_times": {"relaxation_and_ground_state": ["The learned potential PET-MAD, first guess at the structure, which DFT may not use (8 atoms): 8 s on 4 vCPUs (AMD EPYC).", "r²SCAN single point, 2 runs (8 atoms): 22 s (4×4×4 k-mesh, spin-polarised) and 24 s (6×6×6 k-mesh) on 4 vCPUs (AMD EPYC).", "r²SCAN relaxation (8 atoms, 4×4×4 k-mesh, 13 steps): 27 s on 16 vCPUs (AMD EPYC).", "r²SCAN single point with band energies (8 atoms, 4×4×4 k-mesh, bands at 228 k-points): 12 s on 16 vCPUs (AMD EPYC).", "r²SCAN single point with band energies (8 atoms, 4×4×4 k-mesh, bands at 30 k-points): 18 s on 4 vCPUs (AMD EPYC).", "Together these used 15 vCPU-minutes."]}}